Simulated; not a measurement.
{"formula": "Eu2TiF8", "space_group": "C2/m", "property": "relaxed structure and formation energy", "method": {"name": "r²SCAN", "program": "dft", "known_error": "On oxides and halides in our tests, it missed measured formation enthalpies by 0.07 eV per atom and volumes by 1% on average. Its competing phases and elements may have used any of our builds. Put on one zero, their energies agreed within 0.13 meV per atom in nine of ten, but about one magnetic run in fifty ended in another state."}, "notes": ["A learned potential took the relaxation's first steps, and DFT finished it. No distortion of lower symmetry was looked for, except any that an order of spins or orbitals brings, so the crystal may be unstable against one.", "The hull is built from a list of measured and predicted phases of these elements, in the same method. Most of those were relaxed by a learned potential and then loosely by DFT, which in a few left the potential's cell as it was.", "In our tests the cohesive energies of 22 transition metals missed by 0.4 eV per atom on average, and a compound carries its elements' errors in proportion.", "The states at the Fermi level are averaged over about 0.1 eV.", "A label such as F1 counts that element's sites, in the structure's order.", "Our list of phases has no other structure of this formula, so none was compared.", "r²SCAN can make the volume of a compound of divalent Eu 5% too small.", "r²SCAN can give a metal moments that are too large, or that the real one lacks, and can choose the wrong order."], "caution": "Some of these results are doubtful; see the notes after them.", "structure": {"cell": {"a": 9.879, "b": 7.436, "c": 4.658, "beta": 109.84}, "sites": [["Eu", "4i", 0.3313, 0, 0.6314], ["Ti", "2a", 0, 0, 0], ["F", "4i", 0.1196, 0, 0.7642], ["F", "4i", 0.4118, 0, 0.1915], ["F", "8j", 0.1335, 0.1828, 0.2627]], "relaxed_in": "r²SCAN", "before_relaxation": {"source": "a guess, made by putting other elements into another crystal's structure, and relaxing or resizing it with learned potentials", "space_group": "C2/m", "cell": {"a": 9.891, "b": 7.442, "c": 4.651, "beta": 110.12}, "sites": [["Eu", "4i", 0.3319, 0, 0.6296], ["Ti", "2a", 0, 0, 0], ["F", "4i", 0.1223, 0, 0.7691], ["F", "4i", 0.4109, 0, 0.1902], ["F", "8j", 0.1324, 0.1835, 0.2677]]}}, "values": {"formation_energy_eV_per_atom": -4.021, "energy_above_hull_meV_per_atom": 0, "cohesive_energy_eV_per_atom": 5.48, "band_gap_eV": 0.0, "states_at_fermi_level_per_eV_per_atom": 0.9, "unenhanced_sommerfeld_coefficient_mJ_per_K2_per_mol_of_atoms": 2.13, "density_g_per_cm3": 5.2, "volume_Å3_per_atom": 14.63, "magnetic_order": "ferromagnetic", "kind_of_order_is_decided_in_this_method": false, "net_moment_μB_per_formula_unit": 14.0, "dimensions_of_bonding": 3, "is_polar": false, "nearest_neighbours_Å": {"Ti–F": 1.87, "Eu–F": 2.37}, "neighbours": {"Eu": "8 F at 2.37 to 2.52 Å [EuF₈ triangular dodecahedron]", "Ti": "6 F (2 at 1.87 and 4 at 2.00 Å) [TiF₆ octahedron, angles 86 to 94°]", "F1": "1 Ti at 1.87 Å and 1 Eu at 2.37 Å", "F2": "3 Eu (1 at 2.39, 1 at 2.44 and 1 at 2.46 Å)", "F3": "1 Ti at 2.00 Å and 2 Eu at 2.41 and 2.52 Å"}, "shortest_distances_of_other_pairs_Å": {"Eu–Ti": 3.58, "Eu–Eu": 3.89}, "lowest_mixture_of_other_formulas": [{"formula": "Eu2F5", "space_group": "C2/c", "share_of_atoms": 0.636, "formation_energy_eV_per_atom": -4.216, "structure_is_from": "our own calculations"}, {"formula": "TiF3", "space_group": "C2/c", "share_of_atoms": 0.364, "formation_energy_eV_per_atom": -3.65, "structure_is_from": "the Materials Project"}], "energy_above_that_mixture_meV_per_atom": -11}, "notes_on_the_results": {"notes": ["Through its 8 F, Eu shares edges with 4 Eu and 1 Ti, and corners with 2 Eu and 3 Ti. Through its 6 F, Ti shares edges with 2 Eu, and corners with 6 Eu.", "The formation energy is relative to distorted bcc Eu (antiferromagnetic in r²SCAN), ω-Ti (lower in r²SCAN than its usual form) and F₂ molecules.", "The relaxed crystal is itself among the listed phases, one built by analogy with a form of Pb₂TiF₈.", "The magnetic order is undecided, since the lowest states are too close to rank with confidence.", "Any gap is under 0.05 eV. Its Fermi level lies less than 0.1 eV below a gap of about 0.8 eV, with 1 hole between them for every 11 atoms. r²SCAN puts europium's filled 4f states too high, which often closes a gap, and then makes its magnetic order unreliable. In that functional the crystal's electrons nearly fill whole bands, so the real one may well be a semiconductor."]}, "run_times": {"relaxation_and_ground_state": ["The learned potential PET-OMat, first guess at the structure, which DFT may not use (11 atoms): 12 s on 4 vCPUs (AMD EPYC).", "r²SCAN single point, 6 runs (11 atoms, spin-polarised): from 16 s (60 k-points) to 25 s (120 k-points, light settings) on 4 vCPUs (Intel Xeon), summing to 2.1 min.", "r²SCAN single point, 14 runs (spin-polarised): from 6 s (22 atoms, 72 k-points, light settings) to 95 s (44 atoms, 48 k-points, light settings) on 16 vCPUs, summing to 5.2 min.", "r²SCAN relaxation (11 atoms, 256 k-points, spin-polarised, 6 steps): 27 s on 16 vCPUs (Intel Xeon).", "r²SCAN single point (11 atoms, 120 k-points, spin-polarised, light settings): 8.7 min on 4 vCPUs (Intel Xeon).", "r²SCAN single point with band energies, 2 runs (11 atoms, 600 k-points, spin-polarised): 30 s (bands at 35 k-points) and 60 s (bands at 386 k-points) on 16 vCPUs (Intel Xeon).", "Together these used 2.7 vCPU-hours."]}}